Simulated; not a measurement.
{"series": "Al(acac)(CH3)* → Al(acac)* + CH3* (acac is acetylacetonate, C5H7O2), on the clean faces of conductors", "what_changes": "the face", "about": "These values are gathered from the members' own records, and the series may have further members that aren't given here. A pair of members is compared in the methods that have both. The methods disagree on it if two put it in opposite orders, each by more than any stated margin, and it's otherwise too close to tell if one is within that margin. Signs are counted likewise. A percentage is null where the mean size is within the margin. Agreement between methods doesn't show that they're right.", "quantities": [{"quantity": "the reaction's energy, in eV", "methods_and_checks": ["Plane-wave PAW DFT. rev-vdW-DF2 made the structures and vibrations, from starts that learned potentials proposed, and r²SCAN+rVV10, optB88-vdW and RPBE are single points on those structures. optB88-vdW is close kin to rev-vdW-DF2, so their agreement shows little, and RPBE has no dispersion, so it binds large fragments too weakly. A star marks what is adsorbed. Each fragment is alone in its cell on a clean face, where a film that grows is crowded and rough. Energies are electronic, with no zero-point energy unless they say so. Against 9 binding energies of H, O and small molecules on Ru, Rh and Ir, derived from measurements, the mean absolute error was 0.33 eV (29% of the mean size) in rev-vdW-DF2, 0.49 (43%) in r²SCAN+rVV10, 0.33 (29%) in optB88-vdW and 0.29 (25%) in RPBE. In rev-vdW-DF2, all of them were too strong. RPBE's error is mostly that of NH₃ and two alkanes, which it binds too weakly or not at all. In rev-vdW-DF2, 7 differences between them of over 0.2 eV (0.61 on average) were 25% off, and 100% had the right sign. So rev-vdW-DF2 missed our pass mark (0.2 eV and 25%, with differences under 50% off and 85% right in sign). Trends between faces are barely tested. No measured case had a halogen, a precursor or a large ligand, or was on Mo or a compound. In all 26 whole reactions that were checked against tabulated enthalpies (of metal halides, carbonyls and RuO₄), all four methods put the way from the gaseous precursor to the film too far uphill, by a mean 1.6 to 1.9 eV a molecule (47% to 57% of the mean size). Their spread doesn't show this error, and how it's shared among the steps is unknown."], "members": [{"member": "Al₃Sc(111)", "rev-vdW-DF2": 0.5, "r²SCAN+rVV10": 0.47, "optB88-vdW": 0.61, "RPBE": -0.05}, {"member": "Co(0001)", "rev-vdW-DF2": 0.04, "r²SCAN+rVV10": -0.12, "optB88-vdW": 0.05, "RPBE": -0.77}, {"member": "CoAl(110)", "note": "Al(acac)(CH3)* had the program's warning on its electronic state: unconfirmed nonmagnetic state.", "rev-vdW-DF2": 0.13, "r²SCAN+rVV10": 0.03, "optB88-vdW": 0.18, "RPBE": -0.73}, {"member": "Cu(111)", "rev-vdW-DF2": 0.8, "r²SCAN+rVV10": 0.7, "optB88-vdW": 0.94, "RPBE": 0.78}, {"member": "IrAl(110)", "rev-vdW-DF2": 0.25, "r²SCAN+rVV10": 0.27, "optB88-vdW": 0.24, "RPBE": -0.76}, {"member": "Mo(110)", "rev-vdW-DF2": 0.04, "r²SCAN+rVV10": 0.06, "optB88-vdW": 0.15, "RPBE": 0.42}, {"member": "Mo(111)", "rev-vdW-DF2": 0.13, "r²SCAN+rVV10": 0.15, "optB88-vdW": 0.16, "RPBE": 0.2}, {"member": "Mo(321)", "rev-vdW-DF2": -0.58, "r²SCAN+rVV10": -0.64, "optB88-vdW": -0.51, "RPBE": -0.68}, {"member": "Ni(111)", "rev-vdW-DF2": 0.05, "r²SCAN+rVV10": 0.26, "optB88-vdW": 0.08, "RPBE": -0.65}, {"member": "NiAl(100)", "rev-vdW-DF2": 0.5, "r²SCAN+rVV10": 0.63, "optB88-vdW": 0.6, "RPBE": 0.53}, {"member": "NiAl(110)", "rev-vdW-DF2": 0.62, "r²SCAN+rVV10": 0.43, "optB88-vdW": 0.78, "RPBE": 0.53}, {"member": "Ni₂Al₃(10-11)", "rev-vdW-DF2": 0.38, "r²SCAN+rVV10": 0.53, "optB88-vdW": 0.37, "RPBE": 0.49}, {"member": "Pt(111)", "rev-vdW-DF2": -0.32, "r²SCAN+rVV10": -0.27, "optB88-vdW": -0.34, "RPBE": -0.54}, {"member": "Rh(100)", "rev-vdW-DF2": 0.27, "r²SCAN+rVV10": 0.19, "optB88-vdW": 0.4, "RPBE": 0.49}, {"member": "Rh(111)", "rev-vdW-DF2": 0.34, "r²SCAN+rVV10": 0.49, "optB88-vdW": 0.37, "RPBE": -0.34}, {"member": "Rh(211)", "rev-vdW-DF2": -0.45, "r²SCAN+rVV10": -0.4, "optB88-vdW": -0.41, "RPBE": -0.52}, {"member": "RhAl(110)", "rev-vdW-DF2": 0.3, "r²SCAN+rVV10": 0.24, "optB88-vdW": 0.35, "RPBE": -0.59}, {"member": "Ru(0001)", "rev-vdW-DF2": 0.16, "r²SCAN+rVV10": 0.14, "optB88-vdW": 0.33, "RPBE": 0.58}, {"member": "Ru(10-11)", "rev-vdW-DF2": -0.05, "r²SCAN+rVV10": -0.11, "optB88-vdW": 0.13, "RPBE": 0.36}, {"member": "Ru(10-15)", "rev-vdW-DF2": -0.65, "r²SCAN+rVV10": -0.61, "optB88-vdW": -0.61, "RPBE": -0.92}, {"member": "RuAl(100)", "rev-vdW-DF2": 0.77, "r²SCAN+rVV10": 1.22, "optB88-vdW": 0.73, "RPBE": 0.78}, {"member": "RuAl(110)", "rev-vdW-DF2": 0.44, "r²SCAN+rVV10": 0.49, "optB88-vdW": 0.41, "RPBE": -0.53}, {"member": "η₂-CuAl(001)", "rev-vdW-DF2": 0.61, "r²SCAN+rVV10": 0.82, "optB88-vdW": 0.6, "RPBE": 0.71}, {"member": "θ-CuAl₂(001)", "note": "Al(acac)* moves an atom of the slab by 0.81 Å, so it doesn't simply lie on the face as that was cut.", "rev-vdW-DF2": 0.79, "r²SCAN+rVV10": 0.96, "optB88-vdW": 0.73, "RPBE": 0.91}, {"member": "θ-CuAl₂(101)", "rev-vdW-DF2": 0.75, "r²SCAN+rVV10": 0.62, "optB88-vdW": 0.87, "RPBE": 0.57}]}, {"quantity": "the barrier, as the rise from the reactants to the highest of them, the top and the products, in eV"}]}